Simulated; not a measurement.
{"formula": "MnGaGe", "space_group": "P4/nmm", "property": "Bader charges", "method": {"name": "r²SCAN, with Bader's analysis of the density", "program": "our DFT code", "known_error": "In our tests on over 100 crystals, our DFT code's and VASP's mean charges of an element differed by 0.01 e in the median, and by about 0.3 e at most, in perchlorates, where our DFT code's match a calculation with all the electrons."}, "notes": ["A Bader charge is not an oxidation state: in a salt it's usually smaller, and in an alloy it also counts how the atoms share the space.", "Our own script averages the atoms' charges, and gives any maximum of the density on a bond between two like atoms of a non-metal or metalloid to those atoms.", "Electrons between the atoms, as in an electride, count as an atom's unless the density has a maximum there.", "The remaining notes are on the crystal's structure and ground state.", "r²SCAN can give a metal moments that are too large, or that the real one lacks, and can choose the wrong order.", "r²SCAN's large moments on Mn made several metals' volumes over 5% too large in our tests."], "values": {"mean_charges_e": {"Mn": 0.45, "Ga": 0.13, "Ge": -0.58}, "mean_basin_volumes_Å3": {"Mn": 12.1, "Ga": 16.4, "Ge": 20.1}}, "structure": {"origin_choice": 2, "cell": {"a": 4.055, "c": 5.904}, "sites": [["Mn", "2a", 0.75, 0.25, 0], ["Ga", "2c", 0.25, 0.25, 0.2995], ["Ge", "2c", 0.25, 0.25, 0.7227]], "relaxed_in": "r²SCAN", "starting_structure": "a calculated one from the Materials Project"}, "ground_state": {"method": "r²SCAN", "program": "our DFT code", "energy_above_hull_meV_per_atom": 41, "magnetic_order": "antiferromagnetic"}, "run_times": {"this_property": ["Our DFT code, r²SCAN single point with Bader charges (6 atoms, 864 k-points, spin-polarised): 33 s on 4 vCPUs (AMD EPYC)."]}}